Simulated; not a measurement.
{"formula": "Y2MgAu3Zn4", "space_group": "P-4m2", "property": "Mössbauer parameters", "of": {"nucleus": "197Au"}, "method": {"name": "r²SCAN", "program": "dft", "known_error": "Those of linear gold(I) were 11 to 38% too small, and those of square-planar gold(III) up to 1.9 mm/s off, most of all where the measured one is near zero."}, "notes": ["Spin–orbit coupling is left out, which can move the gradients at and beside Au. In our tests it moved some heavy elements' by next to nothing, and Bi's in Bi₂Se₃ by over half.", "The line was fitted to shifts from −1.47 to +2.45 mm/s, so one outside that range may be further off."], "structure": {"cell": {"a": 3.998, "c": 12.059}, "sites": [["Y", "2g", 0, 0.5, 0.2549], ["Mg", "1a", 0, 0, 0], ["Au", "1b", 0.5, 0.5, 0], ["Au", "2g", 0, 0.5, 0.6436], ["Zn", "1c", 0.5, 0.5, 0.5], ["Zn", "1d", 0, 0, 0.5], ["Zn", "2g", 0, 0.5, 0.8539]], "relaxed_in": "r²SCAN", "starting_structure": "a calculated one from the Alexandria database"}, "values": {"sites": {"Au1": {"isomer_shift_mm_per_s": null, "quadrupole_splitting_mm_per_s": -2.03, "Vzz_1e21_V_per_m2": -19.1, "asymmetry": 0, "Vzz_axis": "along c"}, "Au2": {"isomer_shift_mm_per_s": null, "quadrupole_splitting_mm_per_s": -1.69, "Vzz_1e21_V_per_m2": -15.9, "asymmetry": 0.05, "Vzz_axis": "along c (towards a neighbouring Zn)"}}}, "ground_state": {"method": "r²SCAN", "program": "dft", "energy_above_hull_meV_per_atom": 58, "magnetic_order": "none"}, "notes_on_the_results": {"notes": ["The parameters are for atoms at rest. Velocities are for the γ ray of 77.3 keV. The splitting has the sign of eQVzz, for the ground level's tabulated quadrupole moment Q of +547 mb (Stone, IAEA, INDC(NDS)-0833, 2021). A site's number counts its element's sites in the structure's order.", "At Au1 the isomer shift comes out as +4.16 mm/s.", "At Au2 the isomer shift comes out as +5.32 mm/s.", "By Löwdin's projections in the DFT code, Au1's d orbitals hold 9.77 electrons, and dxy + dx²−y² − (dxz + dyz)/2 − dz² is +0.03, with z along the axis of Vzz; Au2's d orbitals hold 9.68 electrons, and dxy + dx²−y² − (dxz + dyz)/2 − dz² is 0.00, with z along the axis of Vzz. These counts move charge from anions to cations, so they compare only between sites with like neighbours, and to about 0.03 electron. A positive imbalance makes Vzz more positive, but uneven p orbitals, which aren't counted, often outweigh it.", "The isomer shift is against a source in Pt, from the density at the nucleus by a straight line that is fitted to the measured shifts of 12 sites. It misses those by nearly a fifth of their range, so the shift isn't given as a value."]}, "run_times": {"this_property": ["r²SCAN single point with electric field gradients (10 atoms, 2,048 k-points): 9.0 min on 4 vCPUs (Intel Xeon).", "r²SCAN single point with electric field gradients on a coarser k-mesh as a check (10 atoms, 968 k-points): 51 s on 4 vCPUs (Intel Xeon).", "r²SCAN single point (10 atoms, 486 k-points): 45 s on 4 vCPUs (AMD EPYC).", "Together these used 42 vCPU-minutes."]}}